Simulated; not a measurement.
{"formula": "Pb2SiO4", "space_group": "C2/c", "property": "relaxed structure and formation energy", "method": {"name": "r²SCAN", "program": "dft", "known_error": "On oxides and halides in our tests, it missed measured formation enthalpies by 0.07 eV per atom and volumes by 1% on average. Its competing phases and elements may have used any of our builds. Put on one zero, their energies agreed within 0.13 meV per atom in nine of ten, but about one magnetic run in fifty ended in another state."}, "notes": ["The values with spin–orbit coupling rest on a further run, with no atom moved. All the others leave it out. In our tests on four compounds of Pb, formation energies lay 0.12 eV per atom below measured enthalpies on average without the coupling, and 0.03 below with it.", "The hull is built from a list of measured and predicted phases of these elements, in the same method. Most of those were relaxed by a learned potential and then loosely by DFT, which in a few left the potential's cell as it was.", "Without spin–orbit coupling, which lowers free atoms of Tl, Pb, Bi and Po, the cohesive energy is too high.", "A label such as Pb1 counts that element's sites, in the structure's order.", "The formation energy is relative to fcc Pb, diamond Si and O₂ molecules.", "The gap in r²SCAN is typically 20 to 30% too narrow, by our tests.", "With spin–orbit coupling a gap in r²SCAN is usually too narrow, so it needn't be nearer the real one than the gap without."], "caution": "Some of these results are doubtful; see the notes after them.", "values": {"formation_energy_eV_per_atom": -2.053, "energy_above_hull_meV_per_atom": 0, "cohesive_energy_eV_per_atom": 5.15, "band_gap_eV": 3.13, "gap_is_direct": true, "least_direct_gap_eV": 3.13, "density_g_per_cm3": 7.46, "volume_Å3_per_atom": 16.1, "magnetic_order": "none", "formation_energy_with_spin_orbit_eV_per_atom": -1.975, "band_gap_with_spin_orbit_eV": 2.99, "least_direct_gap_with_spin_orbit_eV": 2.99, "dimensions_of_bonding": 3, "is_polar": false, "nearest_neighbours_Å": {"Si–O": 1.62, "Pb–O": 2.2}, "neighbours": {"Pb1": "6 O (3 at 2.28 to 2.40 and 3 at 2.79 to 2.94 Å)", "Pb2": "4 O (3 at 2.27 to 2.31 and 1 at 2.79 Å) [PbO₄, all to one side, with angles of 70 to 125°; 3 more O at 3.24 to 3.27 Å]", "Pb3": "5 O (3 at 2.20 to 2.32 and 2 at 3.00 to 3.04 Å) [distorted PbO₃ trigonal pyramid; 1 more O at 3.28 Å]", "Pb4": "5 O (3 at 2.21 to 2.36 and 2 at 2.78 to 2.80 Å) [1 more O at 3.27 Å]", "Si1 and Si2": "4 O at 1.62 to 1.64 Å [SiO₄ tetrahedron]", "O1 and O2": "2 Si at 1.64 Å (144° apart)", "O3": "2 Si at 1.64 Å (172° apart)", "O4, O5 and O7": "1 Si at 1.62 to 1.63 Å and 3 Pb (1 at 2.30 to 2.35 and 2 at 2.78 to 3.00 Å)", "O6": "1 Si at 1.62 Å and 2 Pb at 2.36 and 2.79 Å", "O8 and O9": "4 Pb at 2.20 to 2.40 Å"}, "shortest_distances_of_other_pairs_Å": {"Si–Si": 3.12, "Pb–Pb": 3.46, "Pb–Si": 3.51}, "lowest_mixture_of_other_formulas": [{"formula": "Pb3Si2O7", "space_group": "R-3c", "share_of_atoms": 0.857, "formation_energy_eV_per_atom": -2.186, "structure_is_from": "the Materials Project"}, {"formula": "PbO", "space_group": "P4/nmm", "share_of_atoms": 0.143, "formation_energy_eV_per_atom": -1.248, "structure_is_from": "the Materials Project"}], "energy_above_that_mixture_meV_per_atom": -1}, "measured": ["Measured on Pb2SiO4 (phase not stated): density 7.6 g/cm³.", "Measured on Pb2SiO4 (monoclinic): density 7.6 g/cm³ (298 K).", "Measured on Pb2SiO4 (phase not stated): formation enthalpy -1.937 eV/atom (298 K).", "Measured on Pb2SiO4 (phase not stated): formation enthalpy -1309 kJ/mol, or -1.938 eV/atom (298.16 K, crystalline).", "Measured on Pb2SiO4 (phase not stated): formation enthalpy -312.7 kcal/mol (298 K).", "Measured on SiPb2O4 (C2): volume 16.01 Å³/atom (diffraction)."], "structure": {"cell": {"a": 12.248, "b": 7.605, "c": 19.495, "beta": 96.88}, "sites": [["Pb", "8f", 0.1207, 0.1256, 0.4835], ["Pb", "8f", 0.1243, 0.3761, 0.9913], ["Pb", "8f", 0.1994, 0.1228, 0.1552], ["Pb", "8f", 0.2323, 0.3736, 0.6573], ["Si", "8f", 0.0235, 0.1595, 0.8305], ["Si", "8f", 0.0234, 0.4106, 0.3306], ["O", "4e", 0, 0.3429, 0.25], ["O", "4e", 0, 0.9079, 0.25], ["O", "8f", 0.0311, 0.3746, 0.8284], ["O", "8f", 0.0795, 0.1059, 0.6286], ["O", "8f", 0.0792, 0.3558, 0.1281], ["O", "8f", 0.139, 0.0868, 0.8687], ["O", "8f", 0.1392, 0.3386, 0.3688], ["O", "8f", 0.2031, 0.376, 0.543], ["O", "8f", 0.2047, 0.1265, 0.0427]], "relaxed_in": "r²SCAN", "before_relaxation": {"source": "a calculated one from the Materials Project", "space_group": "C2", "cell": {"a": 12.348, "b": 7.792, "c": 19.774, "beta": 97.32}, "sites": [["Pb", "4c", 0.1217, 0, 0.2476], ["Pb", "4c", 0.1226, 0.2539, 0.7533], ["Pb", "4c", 0.1244, 0.5061, 0.2503], ["Pb", "4c", 0.1238, 0.7521, 0.7452], ["Pb", "4c", 0.2303, 0.9965, 0.9089], ["Pb", "4c", 0.2319, 0.7516, 0.4085], ["Pb", "4c", 0.233, 0.0007, 0.0914], ["Pb", "4c", 0.2387, 0.7495, 0.5915], ["Si", "4c", 0.0035, 0.7106, 0.0812], ["Si", "4c", 0.0043, 0.0368, 0.5811], ["Si", "4c", 0.004, 0.288, 0.0812], ["Si", "4c", 0.0041, 0.4607, 0.5812], ["O", "2a", 0, 0.2322, 0], ["O", "2a", 0, 0.7652, 0], ["O", "2b", 0, 0.5157, 0.5], ["O", "2b", 0, 0.981, 0.5], ["O", "4c", 0.0045, 0.2488, 0.5845], ["O", "4c", 0.0066, 0.4991, 0.085], ["O", "4c", 0.1069, 0.2272, 0.8878], ["O", "4c", 0.1073, 0.5212, 0.3882], ["O", "4c", 0.1066, 0.9758, 0.3883], ["O", "4c", 0.1084, 0.7697, 0.889], ["O", "4c", 0.1163, 0.7805, 0.1247], ["O", "4c", 0.117, 0.218, 0.1242], ["O", "4c", 0.1172, 0.5308, 0.6242], ["O", "4c", 0.1173, 0.9665, 0.6241], ["O", "4c", 0.2085, 0.2529, 0.2952], ["O", "4c", 0.2123, 0.5013, 0.7955], ["O", "4c", 0.213, 0.0021, 0.7949], ["O", "4c", 0.2153, 0.7514, 0.2946]]}}, "notes_on_the_results": {"notes": ["DFT reaches this structure both by itself and after a learned potential has taken the relaxation's first steps. No distortion of lower symmetry was looked for, except any that an order of spins or orbitals brings, so the crystal may be unstable against one.", "Its formula gives only the ratio of its atoms. Judged by their distances, some form Si4O12 groups.", "The crystal's relaxation began in space group C2 with 56 atoms in the primitive cell, and ended within 0.03 Å of the higher symmetry of space group C2/c.", "Through its 4 to 6 O, each Pb shares a face with 0 to 1 Pb, edges with 4 Pb, and corners with 0 to 4 Pb (Pb–O–Pb 108 to 131°) and 1 to 4 Si. Through its 4 O, each Si shares corners with 6 Pb and 2 Si (Si–O–Si 144 to 172°).", "No other structure of this formula was found to lie lower.", "No moments survive from a start with parallel spins.", "The band gap is direct, at the zone-boundary point k = (1, 0, 0). Here k is in the reciprocal axes of the conventional cell.", "Its band edges weren't searched for again with spin–orbit coupling, so its gap with that may be too wide."]}, "run_times": {"relaxation_and_ground_state": ["The learned potential PET-MAD, first guess at the structure, which DFT may not use (56 atoms): 22 s on 4 vCPUs (AMD EPYC).", "r²SCAN single point, 3 runs (56 atoms): from 14 s (9 k-points) to 40 s (15 k-points, spin-polarised) on 16 vCPUs (Intel Xeon), summing to 93 s.", "r²SCAN relaxation, 4 runs (56 atoms): from 40 s (15 k-points, 11 steps) to 1.8 min (15 k-points, 12 steps) on 16 vCPUs, summing to 4.2 min.", "r²SCAN single point with band energies, 2 runs (56 atoms, 15 k-points): 37 s (bands at 14 k-points) and 2.2 min (bands at 48 k-points) on 16 vCPUs (Intel Xeon).", "r²SCAN+SOC single point with band energies (56 atoms, 9 k-points, bands at 9 k-points): 3.0 min on 16 vCPUs (Intel Xeon).", "Together these used 3.1 vCPU-hours."]}}